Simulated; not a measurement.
{"formula": "MnRhAs2", "space_group": "Pmc2_1", "property": "orbital make-up of the electronic states", "method": {"name": "r²SCAN, with Löwdin's projections of the states", "program": "our DFT code", "known_error": "In our tests on 61 crystals, our DFT code and VASP agreed within 0.05 eV on a centre and 1 point on a share nine times in ten, but another choice of orbitals often changes a share by 10 to 60% of itself, and typically moves a centre by 0.1 eV, or by 0.3 for an early metal's d and 0.7 for a metal's p."}, "notes": ["Our DFT code projects the states on free atoms' orbitals, made orthogonal by Löwdin's method, and our own script averages over energy, so counts and shares are approximate.", "A shell's centre is the mean energy of the middle 80% of its filled states, over all its element's atoms, and its marks are the means around their 10% and 90% points. Its count includes its share of the bonds, so a formally empty shell has one too.", "Energies are from the Fermi level, and states are counted down to −12 eV, or −17 for As 4s and As 4p. A shell may have gaps between its marks, so its centre is a mean and needn't be a level. Weight in a distant band can pull a mark far out, and the centre too.", "Densities of states are of both spins, and are converged to about 5%, except beside narrow peaks and in dips. Those at the Fermi level are averaged over about 0.1 eV, so beside a steep edge they take in its tail.", "The rest of the states lies in shells that aren't named, such as most elements' outer s, or in no orbital, as between the atoms. Most metals' empty p shells aren't projected on, so their neighbours' counts and shares take in part of that weight.", "The remaining notes are on the crystal's structure and ground state.", "r²SCAN can give a metal moments that are too large, or that the real one lacks, and can choose the wrong order."], "structure": {"cell": {"a": 3.623, "b": 6.198, "c": 5.664}, "sites": [["Mn", "2a", 0, 0.0422, 0], ["Rh", "2b", 0.5, 0.4526, 0.0107], ["As", "2a", 0, 0.3363, 0.2992], ["As", "2b", 0.5, 0.1674, 0.7104]], "relaxed_in": "r²SCAN", "starting_structure": "a calculated one from the Open Quantum Materials Database"}, "values": {"filled_shells": {"Mn 3d": {"electrons_per_atom": 5.6, "centre_eV": -3.15, "lower_mark_eV": -5.0, "upper_mark_eV": -1.1}, "Rh 4d": {"electrons_per_atom": 8.3, "centre_eV": -3.12, "lower_mark_eV": -5.6, "upper_mark_eV": -1.1}, "As 4s": {"electrons_per_atom": 1.7, "centre_eV": -11.92, "lower_mark_eV": -13.2, "upper_mark_eV": -7.2}, "As 4p": {"electrons_per_atom": 3.6, "centre_eV": -4.31, "lower_mark_eV": -6.5, "upper_mark_eV": -1.3}}, "states_at_the_fermi_level_per_eV_per_atom": 0.41, "mean_states_per_eV_per_atom_in_ranges_from_the_fermi_level": {"−1.5 to 0 eV": 0.48, "−0.3 to 0 eV": 0.36, "0 to 0.3 eV": 0.47, "0 to 1.5 eV": 0.56}, "shares_at_the_fermi_level_percent": {"As 4p": 32, "Rh 4d": 31, "Mn 3d": 28, "As 4s": 5, "the rest": 4}, "states_at_the_fermi_level_per_eV_per_atom_of_its_element": {"Mn 3d": 0.46, "Rh 4d": 0.5, "As 4s": 0.044, "As 4p": 0.26}}, "ground_state": {"method": "r²SCAN", "program": "our DFT code", "energy_above_hull_meV_per_atom": 74, "magnetic_order": "antiferromagnetic"}, "notes_on_the_results": {"notes": ["Within 1.5 eV of the Fermi level the density of states, per eV and atom and averaged over about 0.1 eV, is highest (0.70) at +0.65 eV. Within 1.5 eV of the Fermi level it is lowest (0.34) at −0.15 eV."]}, "run_times": {"this_property": ["Our DFT code, r²SCAN single point with density of states (16 atoms, 210 k-points, 1,296-point k-mesh for the density of states, spin-polarised): 2.8 min on 16 vCPUs (AMD EPYC)."]}}